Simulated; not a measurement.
{"formula": "C35H38O5", "space_group": "P1", "property": "effective masses", "method": {"name": "r²SCAN+rVV10 without spin–orbit coupling or phonons, as the bare bands' conductivity masses, averaged over each edge's carriers at 300 K", "program": "The DFT code and BoltzTraP2 26.3.1"}, "notes": ["A carrier's mass is the harmonic mean over directions.", "The distance to the next band is the least at one k-point, among the states within 0.1 eV of the edge.", "A density-of-states mass gives the effective density of states at 300 K, and can lie under the conductivity mass where a band isn't parabolic.", "Values are capped at 50 mₑ. A heavier mass is only rough, and the interpolation's noise can make it far too light.", "Coordinates of k are in the reciprocal axes of the conventional cell.", "The remaining notes are on the crystal's structure and ground state.", "In a crystal of molecules, the gap in r²SCAN+rVV10 was typically 35 to 45% narrower than by G₀W₀ in our tests."], "caution": "Some of these results are doubtful; see the notes after them.", "structure": {"cell": {"a": 8.031, "b": 9.713, "c": 9.805, "alpha": 79.74, "beta": 69.76, "gamma": 66.63}, "sites": [["C", "1a", 0, 0, 0], ["C", "1a", 0.0024, 0.144, 0.4316], ["C", "1a", 0.0701, 0.9386, 0.846], ["C", "1a", 0.0975, 0.2502, 0.4376], ["C", "1a", 0.1305, 0.3587, 0.1777], ["C", "1a", 0.1695, 0.9479, 0.0595], ["C", "1a", 0.1825, 0.8425, 0.1761], ["C", "1a", 0.1608, 0.7661, 0.8432], ["C", "1a", 0.2352, 0.2733, 0.2901], ["C", "1a", 0.2894, 0.7135, 0.6887], ["C", "1a", 0.3412, 0.7906, 0.2251], ["C", "1a", 0.3181, 1.0015, -0.0055], ["C", "1a", 0.3684, 0.542, 0.6901], ["C", "1a", 0.3735, 0.4686, 0.5779], ["C", "1a", 0.4404, 0.4547, 0.8009], ["C", "1a", 0.451, 0.3125, 0.5756], ["C", "1a", 0.4546, 0.7714, 0.6351], ["C", "1a", 0.4887, 0.8441, 0.1593], ["C", "1a", 0.4756, 0.9507, 0.0443], ["C", "1a", 0.4701, 0.8689, 0.5123], ["C", "1a", 0.5184, 0.299, 0.7986], ["C", "1a", 0.5243, 0.227, 0.6857], ["C", "1a", 0.595, 0.7254, 0.7041], ["C", "1a", 0.6259, 0.9143, 0.4563], ["C", "1a", 0.681, 0.401, 0.1096], ["C", "1a", 0.7507, 0.7704, 0.6487], ["C", "1a", 0.7561, 0.2449, 0.1085], ["C", "1a", 0.768, 0.8637, 0.5232], ["C", "1a", 0.7621, 0.4863, -0.003], ["C", "1a", 0.8452, 0.4949, 0.3852], ["C", "1a", 0.9121, 0.1714, 0.9935], ["C", "1a", 0.916, 0.4141, 0.8812], ["C", "1a", 0.9518, 0.4026, 0.4946], ["C", "1a", 0.978, 0.5033, 0.2361], ["C", "1a", 0.9885, 0.2585, 0.8788], ["H", "1a", 0.0243, 0.4672, 0.5164], ["H", "1a", 0.0098, 0.6543, 0.98], ["H", "1a", 0.0679, 0.8013, 0.2316], ["H", "1a", 0.0612, 0.2909, 0.1567], ["H", "1a", 0.1088, 0.0374, 0.387], ["H", "1a", 0.1069, 0.2067, 0.7857], ["H", "1a", 0.0786, 0.8624, 0.6263], ["H", "1a", 0.1807, 0.1985, 0.5139], ["H", "1a", 0.1752, 0.9855, 0.7747], ["H", "1a", 0.2271, 0.3806, 0.0739], ["H", "1a", 0.2468, 0.7241, 0.9176], ["H", "1a", 0.3136, 0.3377, 0.3033], ["H", "1a", 0.3458, 0.7122, 0.3185], ["H", "1a", 0.3108, 0.0858, 0.9059], ["H", "1a", 0.3145, 0.5346, 0.4928], ["H", "1a", 0.3406, 0.1656, 0.2469], ["H", "1a", 0.3627, 0.905, 0.4576], ["H", "1a", 0.4371, 0.5065, 0.8914], ["H", "1a", 0.4552, 0.2569, 0.4871], ["H", "1a", 0.577, 0.2346, 0.8845], ["H", "1a", 0.6114, 0.8046, 0.1984], ["H", "1a", 0.5864, 0.1057, 0.6825], ["H", "1a", 0.5873, 0.9965, -0.0036], ["H", "1a", 0.5594, 0.4565, 0.1997], ["H", "1a", 0.5876, 0.65, 0.7997], ["H", "1a", 0.6392, 0.9854, 0.3575], ["H", "1a", 0.6938, 0.179, 0.1971], ["H", "1a", 0.7058, 0.6077, -0.0005], ["H", "1a", 0.755, 0.4389, 0.3758], ["H", "1a", 0.753, 0.6079, 0.4207], ["H", "1a", 0.8608, 0.7301, 0.7017], ["H", "1a", 0.8471, 0.9213, 0.8333], ["H", "1a", 0.8477, 0.3886, 0.5976], ["H", "1a", 0.8913, 0.8964, 0.4778], ["H", "1a", 0.9025, 0.8424, 0.1107], ["H", "1a", 0.9162, 0.1221, 0.5405], ["H", "1a", 0.9086, 0.1899, 0.3629], ["H", "1a", 0.9813, 0.4788, 0.7928], ["O", "1a", 0.0129, 0.7077, 0.8852], ["O", "1a", 0.1773, 0.7667, 0.5922], ["O", "1a", 0.8527, 0.95, 0.0922], ["O", "1a", 0.9169, 0.9876, 0.7856], ["O", "1a", 0.9636, 0.6237, 0.166]], "relaxed_in": "r²SCAN+rVV10", "starting_structure": "a measured one from the Crystallography Open Database"}, "values": {"electron_mass_mₑ": "over 50", "electron_masses_by_direction_mₑ": {"at 16° from [11−1]": "over 50", "at 6° from [101]": "over 50", "at 25° from [1−1−1]": "over 50"}, "electron_density_of_states_mass_mₑ": 18, "effective_density_of_conduction_states_at_300_K_per_cm3": 1.9e+21, "conduction_bottom_at": "zone-boundary point k = (0.5, 0.5, 0)", "distance_to_the_next_conduction_band_eV": 0.32, "hole_mass_mₑ": 16, "hole_masses_by_direction_mₑ": {"at 15° from b": 9.3, "at 13° from the normal to the ab plane": 17, "at 16° from the normal to the bc plane": 41}, "hole_density_of_states_mass_mₑ": 10, "effective_density_of_valence_states_at_300_K_per_cm3": 8.4e+20, "valence_top_at": "near k = (0.08, 0.41, 0.35)", "distance_to_the_next_valence_band_eV": 0.01}, "ground_state": {"method": "r²SCAN+rVV10", "program": "dft", "energy_above_hull_meV_per_atom": 156, "magnetic_order": "none"}, "notes_on_the_results": {"notes": ["Electrons, whose edge lies at the zone-boundary point k = (0.5, 0.5, 0): 150 mₑ at 16° from [11−1], 240 at 6° from [101] and 280 at 25° from [1−1−1], with a harmonic mean of 210. Their density-of-states mass, with all bands and valleys, is 17.8 mₑ. At the edge's own wavevector, the next band lies 0.44 eV higher. Among the states within 0.1 eV of the edge, that vertical distance falls to about 0.32 eV.", "HSE06 puts the valence top at zone-boundary point k = (0, 0.5, 0.5), so the holes' masses may differ from these.", "The remaining notes are on the crystal's structure and ground state.", "Its volume ends 6% smaller than in the measured structure from which it began. The calculation leaves out thermal and zero-point expansion."], "on_the_method": {"known_error": "We have no test on crystals of molecules or on bands as narrow as its electrons' and holes', whose masses depend strongly on the functional, and whose real carriers often hop as small polarons."}}, "run_times": {"this_property": ["r²SCAN+rVV10 single point with band energies, 5 runs (78 atoms, 18 k-points): from 20 s (bands at 1 k-point) to 3.8 min (bands at 320 k-points) on 16 vCPUs, summing to 9.8 min.", "BoltzTraP2, band interpolation and Boltzmann transport (78 atoms, 10 bands, 221 irreducible k-points): 3 s on 4 vCPUs (AMD EPYC).", "Together these used 2.6 vCPU-hours."]}}